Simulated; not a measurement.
{"material": "amorphous Si₈₅Ti₁₅ oxide", "nominal_atomic_percent": {"O": 66.67, "Si": 28.33, "Ti": 5.0}, "how_its_cells_were_made": "The learned potential PET-MAD-S 1.6 cooled 6 melts of about 99 atoms (starting temperature 4100 to 4500 K) at 90 to 98 K/ps, with its pressure corrected to DFT's, to 45% of their starting temperature, and then to 300 K in a few ps. VASP, in r²SCAN+rVV10 without spin, then relaxed each glass's atoms and volume at 0 K. Springs kept the hot anions from pairing. So fast a quench leaves more disorder than a real glass has, and the composition may really crystallise or unmix.", "cells": 6, "density": {"method": "The volume that VASP's r²SCAN+rVV10 gave after the learned potential's quench.", "known_error": "It was 4% from the measured density (root mean square) in 45 oxide glasses and dense films.", "g_per_cm3": 2.34}, "thermal_conductivity": {"method": "Calculated by the harmonic theory of Allen and Feldman, in r²SCAN+rVV10 without spin, by our plane-wave PAW DFT code. That relaxed each cell's atoms again at its volume, to 0.003 eV/Å, and found its force constants by perturbation theory, at 500 eV and Γ. They were interpolated to 4×4×4 wavevectors, with the long-ranged forces of the Born charges. A mode's diffusivity sums its couplings to the others by the heat flux, and we gave that sum's delta function a Gaussian's standard deviation of 1.4 to 1.5 meV, which is four spacings of the lower half of the modes. The modes have Bose–Einstein statistics, and the structure is frozen at every temperature. Anharmonicity, the long free paths of sound waves, any electrons' heat and a film's interfaces are left out.", "known_error": "It usually reads low, and it failed its check on films. For about 55 bulk oxide glasses at room temperature, it gave a median 0.8 of the measured value, and 0.65 to 1.1 for eight in ten. About a quarter of those were measured as diffusivities, which we multiplied by our own heat capacities. For 19 oxide and nitride films the median was 0.8 too, but that range was 0.5 to 1.6, and it predicted the changes between one laboratory's films no better than assuming none. In–Zn and In–Ga–Zn oxides read 0.45 to 0.75, and no oxide of Hf or Zr could be checked. Other temperatures are nearly unchecked, and the cold values can be much lower still, as Si₃N₄'s was at 100 K.", "numerical_tests": "In tests on three to fourteen oxide cells each, other k-points, a higher cutoff or HSE06 moved the value at 300 K by under 2%. Twice the atoms moved Al₂O₃'s by 2%, and SiO₂'s by −1 ± 8%. VASP's force constants, with our own sum, agreed within 3% in two cells.", "at_300_k_w_per_m_k": 0.89, "its_standard_error_over_the_cells": 0.02, "by_cell_at_300_k_w_per_m_k": {"1": 0.893, "2": 0.871, "3": 0.875, "4": 0.943, "5": 0.83, "6": 0.931}, "thermal_diffusivity_at_300_k_mm2_per_s": 0.528, "by_temperature_w_per_m_k": {"100 K": 0.468, "150 K": 0.635, "200 K": 0.748, "250 K": 0.829, "300 K": 0.89, "400 K": 0.975, "500 K": 1.03, "600 K": 1.06}}, "minimum_thermal_conductivity": {"method": "Cahill and Pohl's formula, for comparison, with the speeds of sound from Voigt's averages of VASP's r²SCAN+rVV10 elastic constants. For those a learned potential proposed how the ions follow a strain.", "known_error": "For about 75 oxides and nitrides, the value at 300 K was a median 1.0 times the measured one, and 0.7 to 1.6 for eight in ten. Such cells' Young's moduli average about a fifth under the measured ones, so the speeds are probably a tenth low.", "longitudinal_and_transverse_speeds_km_per_s": [5.51, 3.24], "at_300_k_w_per_m_k": 0.97, "at_high_temperature_w_per_m_k": 1.1}, "thermodynamics": {"method": "Our harmonic sums over the same r²SCAN+rVV10 modes of our DFT code, at constant volume.", "known_error": "They weren't checked against measurements. They leave out anharmonicity, expansion, the glass transition and the configurational entropy.", "heat_capacity_j_per_g_k": {"100 K": 0.265, "150 K": 0.41, "200 K": 0.531, "250 K": 0.633, "300 K": 0.719, "400 K": 0.85, "500 K": 0.939, "600 K": 0.999}, "vibrational_entropy_at_300_k_j_per_k_and_mole_of_atoms": 14.8, "zero_point_energy_mev_per_atom": 101.0}, "vibrations": {"method": "Our sums over the same harmonic r²SCAN+rVV10 modes and Allen–Feldman diffusivities of our DFT code, with the cells pooled. A participation ratio is 1 where all atoms share a mode's energy equally.", "known_error": "They weren't checked against measurements. In four cells of various glasses, VASP's wavenumbers agreed within about 5 cm⁻¹ (root mean square). So small a cell describes the lowest band poorly, and overstates a localised mode's participation ratio.", "columns": ["per cent of the modes", "their mean diffusivity in mm²/s", "per cent of the conductivity at 300 K", "their mean participation ratio at Γ", "per cent of the infrared intensity at Γ, by the Born charges of every cell"], "by_wavenumber_per_cm": {"0 to 100": [6.9, 0.949, 20.2, 0.5, 0.1], "100 to 200": [11.8, 0.83, 29.2, 0.52, 0.3], "200 to 300": [12.2, 0.598, 20.3, 0.48, 1.0], "300 to 400": [13.4, 0.402, 13.4, 0.47, 3.8], "400 to 500": [11.0, 0.286, 6.9, 0.43, 10.2], "500 to 600": [5.1, 0.284, 2.6, 0.4, 3.0], "600 to 700": [5.7, 0.303, 2.5, 0.32, 3.9], "700 to 800": [6.8, 0.253, 2.0, 0.28, 5.9], "800 to 900": [6.3, 0.134, 0.8, 0.19, 9.1], "900 to 1000": [4.8, 0.15, 0.5, 0.13, 22.3], "1000 to 1100": [7.5, 0.175, 0.7, 0.2, 29.2], "1100 to 1200": [6.5, 0.261, 0.7, 0.2, 9.2], "1200 to 1300": [1.9, 0.197, 0.1, 0.1, 2.0]}}, "dielectric_response": {"method": "Perturbation theory in r²SCAN+rVV10 by our DFT code, on a shifted 2×2×2 mesh, with the ions' part from the harmonic modes at Γ. One soft mode can dominate that part in a cell, so these are medians over every cell.", "known_error": "These weren't themselves checked against measurements. In 356 oxide cells both constants were a median 2% above those of a method in VASP, whose static constant erred by about 25% against measured oxides. That one was 1.6 to 1.8 times too high for five of nine films with much La or Zr, and only 0.4 to 0.6 of the four highest measured constants, those of Nb₂O₅, SrTa₂O₆, LaLuO₃ and a bismuth borate.", "electronic_dielectric_constant": 2.38, "static_dielectric_constant": 4.66, "mean_born_charges_e": {"O": -1.7, "Si": 3.35, "Ti": 3.68}}, "run_times": ["r²SCAN+rVV10 relaxation, perturbation theory with a field and Allen–Feldman sums in our DFT code, 6 runs (99 atoms): 428 to 570 s each on 16 vCPUs (AMD EPYC)."]}